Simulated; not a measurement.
{"formula": "MgV2O6", "space_group": "C2/m", "property": "relaxed structure and ground state", "method": {"name": "PBE+D3", "program": "dft", "in_general": "The crystal is relaxed with density functional theory in a plane-wave PAW code, using PBE+D3, with spin. That is PBE, a GGA functional, with the D3(BJ) correction for dispersion forces. DFT starts from a learned potential's guess (PET-MAD or PET-OMat) where that lies near the starting structure, and from the starting structure too where the guess goes far. A few collinear magnetic orders are tried wherever a moment survives, and the relaxation keeps the starting symmetry unless such an order lowers it. All this is at 0 K, for perfectly ordered crystals, without zero-point energy, spin–orbit coupling or a Hubbard U."}, "structure": {"cell": {"a": 9.402, "b": 3.432, "c": 6.838, "beta": 111.57}, "sites": [["Mg", "2a", 0, 0, 0], ["V", "4i", 0.1954, 0, 0.6613], ["O", "4i", 0.0432, 0, 0.7299], ["O", "4i", 0.3106, 0, 0.4382], ["O", "4i", 0.3494, 0, 0.8857]], "relaxed_in": "PBE+D3", "starting_structure": "a measured one from the Crystallography Open Database", "before_relaxation": {"space_group": "C2/m", "cell": {"a": 9.279, "b": 3.502, "c": 6.731, "beta": 111.77}, "sites": [["Mg", "2a", 0, 0, 0], ["V", "4i", 0.1949, 0, 0.6564], ["O", "4i", 0.0393, 0, 0.7236], ["O", "4i", 0.307, 0, 0.4348], ["O", "4i", 0.3483, 0, 0.8867]]}}, "values": {"volume_Å3_per_atom": 11.4, "density_g_per_cm3": 3.6, "formation_energy_eV_per_atom": -2.445, "band_gap_eV": 2.66, "least_direct_gap_eV": 2.67, "magnetic_order": "none"}, "measured": ["Measured at an unlisted temperature: a = 9.279 Å, b = 3.502 Å, c = 6.731 Å and β = 111.77° (Ng and Calvo, Canadian Journal of Chemistry 50, 3619, 1972; COD 1522587). The relaxed volume is 1.0% larger. In the measured cell, the relaxed fractional coordinates put every atom within 0.05 Å of its measured place."], "notes_on_the_results": {"notes": ["Relaxed MgV₂O₆: space group C2/m, 9 atoms in the primitive cell, 11.40 Å³ per atom, 3.60 g/cm³", "Neighbours: Mg has 6 O (2 at 2.03 and 4 at 2.18 Å) [MgO₆ octahedron, angles 76 to 104°]. V has 5 O (4 at 1.66 to 1.84 and 1 at 2.17 Å) [distorted VO₅ square pyramid; 1 more O at 2.79 Å]. O1 has 1 V at 1.66 Å and 1 Mg at 2.03 Å. O2 has 3 V (2 at 1.84 and 1 at 2.17 Å, the nearest two 138° apart). O3 has 1 V at 1.68 Å and 2 Mg at 2.18 Å. The shortest V–V distance is 3.24 Å, Mg–V 3.41 Å and Mg–Mg 3.43 Å.", "DFT ends in this structure both from the starting structure and from a learned potential's guess.", "Formation energy: −2.445 eV per atom, from hcp Mg (space group P6_3/mmc), bcc V (space group Im-3m) and O₂ molecules.", "Magnetism: no moments survive from a start with parallel spins.", "Band gap (PBE+D3): 2.66 eV, indirect, from a point near k = (0.46, 0.36, 0.34) to a point near k = (0.58, 0.4, −0.59). At their nearest, the two edges' k-points lie 0.15 Å⁻¹ apart. The least direct gap is 2.67 eV, at a point near k = (0.52, 0.4, −0.58). Here k is in the reciprocal axes of the conventional cell."]}, "run_times": {"this_calculation": ["PBE+D3 single point, 3 runs (9 atoms): from 6 s (80 k-points, spin-polarised) to 6 s (450 k-points) on 4 vCPUs (AMD EPYC), summing to 18 s.", "PBE+D3 relaxation, 3 runs (9 atoms): from 5 s (108 k-points, 2 steps) to 13 s (80 k-points, 15 steps) on 4 vCPUs (AMD EPYC), summing to 23 s.", "PBE+D3 single point with band energies, 3 runs (9 atoms, 108 k-points): from 4 s (bands at 30 k-points) to 7 s (bands at 180 k-points) on 4 vCPUs (AMD EPYC), summing to 17 s.", "s-dftd3, D3 dispersion energies at several volumes (9 atoms): 1 s on 4 vCPUs (AMD EPYC).", "Together these used 3.9 vCPU-minutes."]}}